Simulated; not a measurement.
{"formula": "Cs2Li2P2S6", "space_group": "C2/m", "property": "spin–orbit splittings at the band edges", "method": {"name": "r²SCAN with spin–orbit coupling", "program": "dft", "known_error": "In our tests on 11 semiconductors with no atom heavier than tellurium, r²SCAN's split-off energies were typically 5% under the measured ones (in Carrier and Wei, arXiv:cond-mat/0403409), while its gaps are usually too narrow, and its spin splittings have had only one test against measurement (Sakano et al., arXiv:1205.3005)."}, "notes": ["The bands, and so the gap, were made self-consistent with spin–orbit coupling, with no atom moved.", "The crystal has an inversion, which with time reversal keeps every level twofold, so no band's spins are split.", "Coordinates of k are in the reciprocal axes of the conventional cell.", "The remaining notes are on the crystal's structure and ground state.", "The gap in r²SCAN+rVV10 is typically 20 to 30% too narrow, by our tests."], "values": {"r²SCAN_gap_without_the_coupling_eV": 2.99, "r²SCAN_gap_with_the_coupling_eV": 2.99, "valence_top_at": "near k = (0.33, 0, 0.08)", "conduction_bottom_at": "near k = (0.58, 0, −0.5)", "valence_spin_splitting_meV": 0, "valence_spin_splitting_coefficient_α_eV_Å": 0, "conduction_spin_splitting_meV": 0, "conduction_spin_splitting_coefficient_α_eV_Å": 0}, "structure": {"cell": {"a": 12.69, "b": 7.207, "c": 7.14, "beta": 99.03}, "sites": [["Cs", "4i", 0.1664, 0, 0.736], ["Li", "4g", 0, 0.3087, 0], ["P", "4i", 0.4816, 0, 0.6502], ["S", "4i", 0.3777, 0, 0.1671], ["S", "8j", 0.0975, 0.2607, 0.3172]], "relaxed_in": "r²SCAN+rVV10", "starting_structure": "a calculated one from the Alexandria database"}, "ground_state": {"method": "r²SCAN+rVV10", "program": "dft", "energy_above_hull_meV_per_atom": 35, "magnetic_order": "none"}, "notes_on_the_results": {"notes": ["Without the coupling, neither edge is a threefold level that lies clear of the other bands, so no split-off energy is given."]}, "run_times": {"this_property": ["r²SCAN single point, 2 runs (12 atoms): 10 s (36 k-points) and 19 s (120 k-points) on 4 vCPUs (Intel Xeon).", "r²SCAN single point with band energies, 2 runs (12 atoms, 36 k-points): 4 s (bands at 56 k-points) and 10 s (bands at 76 k-points) on 16 vCPUs.", "r²SCAN single point with band energies, 2 runs (12 atoms, 36 k-points): 10 s (bands at 10 k-points) and 22 s (bands at 47 k-points) on 4 vCPUs (Intel Xeon).", "r²SCAN+SOC single point with band energies (12 atoms, 36 k-points, with a search for the band edges over many further k-points): 11 s on 16 vCPUs (Intel Xeon).", "Together these used 11 vCPU-minutes."]}}